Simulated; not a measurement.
{"material": "amorphous SiO₂/largely crystalline HfO₂ with an oxide layer of 75% Sn and 25% Ca", "family": "dipole layers between amorphous silica and largely crystalline hafnia", "design": {"dopant": "Ca", "codopant": "Sn", "share": 75}, "added_cations_1e14_per_cm2": {"Ca": 1.81, "Sn": 5.44}, "method": "Learned potentials made this structure. NEP89 quenched the two films, and PET-MAD relaxed them, and then, with every mass set to 25 u, melted the middle of the stack at 5000 K, held it at 3200 K for 4.5 ps, cooled it to 1400 K in 9 ps and then to 100 K, and relaxed it. r²SCAN at 500 eV (PAW, Γ point, dipole correction) then relaxed it for up to 12 steps, towards 0.12 eV/Å. Atoms tagged 0 stayed where the potentials put them, and those tagged 2 moved as one body. The undoped stacks' and crystalline oxides' values were calculated beforehand in the DFT code, with the same PAW files. A threshold shift is the vacuum step of a blank, which is the same stack with a layer of HfO₂, less this stack's.", "check_against_measurements": "This method missed its check: for six elements, differences between mean shifts were 0.32 V off, where 0.25 was allowed and predicting no change gives 0.44. That supports a large change's direction, and not its size. The other quantities are unchecked. No measured shift was compared for Ca. No measured shift was compared for Sn.", "limits": "There is no silicon channel, gate metal or fixed charge, and the layer was put at the interface by hand. The potentials have no explicit long-range electrostatics. PET-MAD's energies favour large dipoles more than r²SCAN's do, so it probably exaggerates differences between layers. The slab's free faces can set its gap. The melt's height is fixed by an assumed volume for each oxide, which the added thickness mostly repeats.", "note": "This is one small glass. Its step scatters from glass to glass by 0.6 to 1.2 V, depending on the layer, so only the mean of many is a prediction. A state's shares are as the DFT code divides it among the atoms, and another division would give other shares.", "zero_of_the_shifts": "The blank only adds HfO₂ to HfO₂, which should shift nothing, yet its vacuum step lies 0.26 ± 0.05 V from that of the stack with no layer, for an unknown cause. So the zero of these shifts is unsure by about that much, and those from the blank were mostly more negative than the measured ones. This layer's mean shift is negative from the blank and positive from the stack with no layer, so the calculation doesn't show which way it moves a threshold.", "threshold_shift_of_all_cells_V": {"mean": -0.205, "standard_error": 0.081, "cells": 120, "mean_from_the_stack_with_no_layer": 0.043}, "r2SCAN": {"vacuum_step_hafnia_less_silica_eV": -1.802, "slab_gap_eV": 2.492, "highest_filled_state_shares": {"Si": 0.05, "O": 0.95, "Hf": 0.0, "Sn": 0.0, "Ca": 0.01}, "lowest_empty_state_shares": {"Si": 0.03, "O": 0.61, "Hf": 0.06, "Sn": 0.29, "Ca": 0.01}, "threshold_shift_V": -0.031, "largest_force_left_eV_per_angstrom": 0.09, "dopants": {"Ca": {"effective_coordination_number": 4.89, "oxygen_bond_angstrom": 2.346, "share_of_its_oxygens_on_Si": 0.4, "share_of_its_oxygens_on_Hf": 0.4}, "Sn": {"effective_coordination_number": 5.12, "oxygen_bond_angstrom": 2.026, "share_of_its_oxygens_on_Si": 0.48, "share_of_its_oxygens_on_Hf": 0.4}}, "Si_O_Si_bridges": 41, "oxygens_on_one_Si": 14, "O_O_bonds": 0}, "structure_from_the_learned_potentials": {"cell_angstrom": [10.5, 10.5, 29.0], "elements": "Si O O O O Si O Si O O O O O O O O Si O O O O Si Si O Si Si Si Si O O O O O O O O O Si O O O Si Si O O O Si O Si Si Si Si O O Si O O O O O O O Si Si O O Si Si O Si O O Hf O O O Hf O O Hf O Hf Hf Hf O O O Hf Hf Hf O O O O O O O O O O O Hf O Hf Hf O O O Hf Hf O Hf O Hf O O O O O Hf Hf O O O O O Hf O O O O Hf Hf O Hf O O O O O O O Hf Hf Sn O O O Sn O O Sn O O Sn O O O O Ca O Sn Ca Sn O O", "tags": "1111100110011010000000000111011101111111110010011001101101101011000000012121111111212112121212121221222211211111112122222122211122122111222212221111111111111111111111", "positions_angstrom": [[2.754, 10.416, 10.87], [7.86, 8.827, 12.697], [5.613, 4.413, 11.22], [1.013, 5.456, 12.409], [4.116, 0.305, 10.14], [8.188, 0.898, 6.69], [1.486, 5.811, 5.041], [4.29, 5.023, 11.894], [6.456, 10.48, 15.746], [5.612, 6.841, 7.038], [10.018, 4.666, 8.3], [8.216, 3.567, 10.195], [1.593, 0.087, 14.786], [2.063, 1.444, 7.661], [8.799, 9.164, 10.233], [3.98, 1.221, 5.712], [5.26, 0.381, 6.283], [0.76, 6.857, 7.356], [5.217, 0.581, 7.884], [10.128, 4.132, 5.794], [8.543, 2.496, 7.017], [6.962, 6.324, 7.836], [1.515, 7.2, 5.95], [6.756, 0.891, 5.878], [4.861, 9.972, 8.992], [0.415, 6.819, 13.015], [9.602, 2.696, 10.398], [6.915, 1.524, 15.422], [9.312, 0.175, 5.716], [4.009, 6.658, 11.832], [3.75, 9.15, 16.67], [10.266, 9.887, 12.381], [3.102, 7.544, 6.164], [7.996, 2.133, 16.45], [5.327, 5.397, 15.872], [4.295, 4.834, 13.508], [6.249, 9.406, 9.617], [8.802, 2.318, 13.354], [1.542, 10.399, 9.838], [10.235, 1.646, 9.245], [6.669, 5.528, 9.211], [3.915, 5.272, 15.002], [1.259, 4.335, 5.754], [4.125, 8.691, 8.299], [1.457, 5.692, 9.692], [7.865, 5.227, 6.971], [2.407, 1.551, 6.031], [10.01, 7.458, 11.858], [9.194, 8.859, 11.765], [0.943, 5.465, 8.177], [9.067, 4.085, 7.049], [7.736, 9.159, 9.012], [4.081, 6.907, 18.053], [0.387, 9.993, 7.58], [3.29, 7.946, 12.468], [7.738, 5.802, 11.746], [1.448, 0.438, 5.335], [1.804, 7.713, 13.294], [2.994, 4.276, 11.256], [7.754, 7.709, 8.269], [9.299, 1.876, 11.824], [8.077, 10.421, 8.035], [7.14, 4.862, 10.645], [1.461, 4.742, 11.022], [0.643, 8.482, 5.398], [5.111, 9.277, 5.959], [0.287, 9.986, 5.957], [4.492, 8.036, 6.842], [2.027, 2.975, 5.297], [0.948, 0.635, 8.581], [1.867, 4.512, 7.258], [0.442, 3.53, 10.797], [8.531, 9.557, 22.42], [6.252, 3.977, 18.028], [4.65, 9.55, 23.907], [6.002, 9.413, 20.02], [10.217, 0.762, 19.874], [6.42, 7.874, 17.991], [6.256, 5.994, 19.806], [2.271, 5.841, 18.595], [1.308, 0.873, 18.051], [5.018, 7.581, 19.75], [0.696, 0.796, 23.518], [2.275, 9.521, 18.28], [7.416, 0.808, 22.137], [8.955, 6.07, 20.189], [0.678, 9.545, 19.738], [5.948, 0.803, 23.531], [7.869, 6.076, 18.363], [3.288, 6.041, 22.426], [3.517, 9.898, 19.824], [1.841, 9.543, 23.945], [8.29, 6.294, 16.429], [4.65, 6.045, 23.908], [3.679, 5.975, 20.33], [1.843, 6.04, 23.945], [4.065, 1.712, 17.923], [7.096, 6.057, 23.959], [1.845, 2.542, 23.944], [1.152, 4.061, 18.277], [4.7, 4.301, 21.943], [0.698, 7.794, 23.522], [4.696, 0.798, 21.946], [0.697, 4.293, 23.521], [2.316, 2.526, 18.752], [2.015, 7.768, 19.137], [4.653, 2.553, 23.9], [6.488, 0.758, 18.369], [7.668, 2.474, 18.521], [0.007, 7.577, 19.8], [8.228, 3.717, 13.658], [5.016, 0.868, 19.757], [3.148, 4.067, 15.769], [10.227, 4.221, 19.822], [9.943, 0.808, 21.934], [3.598, 2.508, 20.341], [9.948, 7.802, 21.938], [4.7, 7.793, 21.948], [9.9, 9.557, 23.892], [5.947, 4.303, 23.533], [8.534, 6.057, 22.426], [10.15, 6.732, 14.428], [7.418, 7.805, 22.141], [7.096, 2.554, 23.953], [7.093, 9.554, 23.95], [8.683, 9.711, 20.367], [5.083, 4.273, 19.889], [6.178, 2.575, 20.112], [2.17, 0.793, 22.13], [9.902, 6.051, 23.899], [8.839, 2.498, 20.25], [8.532, 2.558, 22.422], [3.286, 9.544, 22.428], [0.865, 2.44, 20.183], [7.579, 9.572, 18.727], [1.011, 5.789, 20.236], [9.945, 4.305, 21.937], [2.174, 7.792, 22.136], [7.418, 4.31, 22.142], [2.17, 4.293, 22.131], [8.79, 4.24, 18.382], [9.904, 2.553, 23.894], [5.949, 7.8, 23.535], [3.286, 2.545, 22.423], [0.847, 0.781, 13.112], [2.448, 0.982, 12.045], [6.335, 7.713, 14.883], [2.862, 8.86, 11.24], [2.539, 8.848, 15.07], [10.21, 1.963, 14.19], [0.346, 6.441, 17.844], [9.925, 7.474, 16.356], [8.971, 7.986, 18.387], [9.014, 0.672, 18.28], [7.448, 9.308, 14.528], [7.729, 1.164, 13.971], [3.32, 6.783, 15.309], [3.668, 4.231, 18.404], [1.125, 8.682, 16.549], [7.64, 5.752, 14.005], [9.066, 9.232, 15.696], [5.092, 7.5, 16.418], [10.176, 0.734, 16.264], [4.764, 3.365, 16.786], [3.963, 8.842, 13.63], [5.619, 2.457, 15.272]]}, "structure_after_r2SCAN": {"cell_angstrom": [10.5, 10.5, 29.0], "elements": "Si O O O O Si O Si O O O O O O O O Si O O O O Si Si O Si Si Si Si O O O O O O O O O Si O O O Si Si O O O Si O Si Si Si Si O O Si O O O O O O O Si Si O O Si Si O Si O O Hf O O O Hf O O Hf O Hf Hf Hf O O O Hf Hf Hf O O O O O O O O O O O Hf O Hf Hf O O O Hf Hf O Hf O Hf O O O O O Hf Hf O O O O O Hf O O O O Hf Hf O Hf O O O O O O O Hf Hf Sn O O O Sn O O Sn O O Sn O O O O Ca O Sn Ca Sn O O", "tags": "1111100110011010000000000111011101111111110010011001101101101011000000012121111111212112121212121221222211211111112122222122211122122111222212221111111111111111111111", "positions_angstrom": [[2.786, 10.243, 10.846], [7.912, 8.329, 12.6], [5.65, 4.156, 11.048], [1.118, 5.164, 12.33], [4.118, 0.257, 10.159], [8.188, 0.898, 6.69], [1.486, 5.811, 5.041], [4.298, 4.691, 11.713], [6.436, 9.921, 15.416], [5.612, 6.841, 7.038], [10.018, 4.666, 8.3], [8.197, 3.364, 10.058], [1.723, -0.508, 14.815], [2.063, 1.444, 7.661], [8.823, 9.084, 10.225], [3.98, 1.221, 5.712], [5.26, 0.381, 6.283], [0.76, 6.857, 7.356], [5.217, 0.581, 7.884], [10.128, 4.132, 5.794], [8.543, 2.496, 7.017], [6.962, 6.324, 7.836], [1.515, 7.2, 5.95], [6.756, 0.891, 5.878], [4.861, 9.972, 8.992], [0.464, 6.527, 12.853], [9.582, 2.529, 10.338], [7.05, 0.92, 15.183], [9.312, 0.175, 5.716], [3.997, 6.324, 11.685], [3.918, 8.424, 16.608], [10.197, 9.582, 12.502], [3.102, 7.544, 6.164], [8.121, 1.334, 16.324], [5.448, 4.743, 15.683], [4.283, 4.355, 13.301], [6.259, 9.41, 9.614], [8.941, 1.861, 13.285], [1.546, 10.383, 9.852], [10.195, 1.556, 9.145], [6.722, 5.505, 9.213], [4.004, 4.656, 14.844], [1.259, 4.335, 5.754], [4.125, 8.691, 8.299], [1.494, 5.621, 9.685], [7.865, 5.227, 6.971], [2.407, 1.551, 6.031], [10.143, 7.21, 11.651], [9.238, 8.567, 11.692], [0.943, 5.465, 8.177], [9.067, 4.085, 7.049], [7.744, 9.155, 9.008], [4.274, 6.103, 17.929], [0.387, 9.993, 7.58], [3.343, 7.644, 12.321], [7.826, 5.436, 11.742], [1.448, 0.438, 5.335], [1.855, 7.417, 13.165], [3.018, 3.969, 11.021], [7.754, 7.709, 8.269], [9.346, 1.641, 11.707], [8.077, 10.421, 8.035], [7.178, 4.651, 10.552], [1.504, 4.523, 10.893], [0.643, 8.482, 5.398], [5.111, 9.277, 5.959], [0.287, 9.986, 5.957], [4.492, 8.036, 6.842], [2.027, 2.975, 5.297], [0.948, 0.635, 8.581], [1.867, 4.512, 7.258], [0.416, 3.39, 10.665], [8.818, 8.668, 22.282], [6.509, 3.272, 17.87], [4.937, 8.662, 23.769], [6.282, 8.559, 19.904], [10.476, -0.071, 19.742], [6.614, 7.06, 17.852], [6.496, 5.17, 19.688], [2.45, 5.016, 18.399], [1.523, 0.04, 17.983], [5.254, 6.758, 19.618], [0.983, -0.093, 23.379], [2.454, 8.678, 18.202], [7.703, -0.08, 21.999], [9.186, 5.173, 20.029], [0.913, 8.693, 19.657], [6.234, -0.086, 23.393], [8.064, 5.116, 18.204], [3.575, 5.152, 22.288], [3.794, 9.006, 19.678], [2.128, 8.654, 23.807], [8.482, 5.497, 16.301], [4.937, 5.156, 23.77], [3.932, 5.12, 20.195], [2.129, 5.152, 23.807], [4.333, 0.966, 17.74], [7.382, 5.168, 23.821], [2.132, 1.653, 23.806], [1.384, 3.194, 18.14], [4.987, 3.412, 21.805], [0.985, 6.905, 23.384], [4.983, -0.09, 21.807], [0.984, 3.405, 23.383], [2.572, 1.683, 18.615], [2.199, 6.912, 19.018], [4.94, 1.664, 23.762], [6.722, -0.124, 18.217], [7.876, 1.62, 18.378], [0.216, 6.72, 19.687], [8.338, 3.207, 13.734], [5.273, 0.008, 19.6], [3.302, 3.419, 15.625], [10.477, 3.338, 19.69], [10.23, -0.081, 21.796], [3.861, 1.635, 20.198], [10.234, 6.913, 21.8], [4.987, 6.904, 21.81], [10.187, 8.668, 23.754], [6.234, 3.414, 23.395], [8.82, 5.168, 22.288], [10.158, 6.396, 14.237], [7.705, 6.916, 22.002], [7.383, 1.666, 23.815], [7.38, 8.666, 23.812], [8.952, 8.828, 20.22], [5.315, 3.467, 19.755], [6.414, 1.744, 19.907], [2.456, -0.095, 21.991], [10.188, 5.163, 23.761], [9.082, 1.632, 20.118], [8.818, 1.669, 22.284], [3.573, 8.656, 22.29], [1.135, 1.597, 20.079], [7.839, 8.706, 18.579], [1.23, 4.926, 20.063], [10.232, 3.416, 21.799], [2.461, 6.903, 21.998], [7.705, 3.421, 22.004], [2.457, 3.404, 21.993], [9.06, 3.345, 18.22], [10.191, 1.664, 23.756], [6.236, 6.912, 23.397], [3.573, 1.656, 22.285], [1.017, 0.291, 13.189], [2.55, 0.693, 12.128], [6.438, 7.072, 14.786], [2.932, 8.666, 11.157], [2.685, 8.234, 15.011], [10.342, 1.499, 14.142], [0.618, 5.616, 17.574], [10.061, 6.754, 16.27], [9.21, 7.103, 18.266], [9.238, -0.126, 18.167], [7.546, 8.656, 14.46], [7.911, 0.638, 13.786], [3.42, 6.163, 15.186], [3.898, 3.433, 18.264], [1.239, 7.998, 16.449], [7.728, 5.208, 13.951], [9.01, 8.53, 15.828], [5.236, 6.783, 16.317], [10.288, 0.017, 16.174], [4.954, 2.715, 16.62], [4.076, 8.376, 13.555], [5.817, 1.939, 15.064]]}, "run_times": ["melt and quench of 2 cells with the learned potential PET-MAD, 64 runs (166 atoms): 2,030 to 5,473 s each on 4 vCPUs (AMD EPYC, Intel Xeon).", "r²SCAN relaxation, 126 runs (166 atoms): 122 to 878 s each on 16 vCPUs (AMD EPYC, Intel Xeon).", "HSE06 single point, 4 runs (166 atoms): 543 to 712 s each on 16 vCPUs (AMD EPYC, Intel Xeon)."]}